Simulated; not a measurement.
{"molecule": "TaMeCl", "what": "How chloro(methyl)tantalum ionises, takes up an electron and breaks into ions, in the gas", "formula": "CH3ClTa", "ligands": {"Me": "methyl"}, "about": "Each species is calculated as one molecule in vacuum, in its lowest form found. Molecules are chosen to fill series, and some have never been made.", "series": ["The ions of MMeCl, in the gas", "The ions of TaClX, in the gas", "The ions of TaMe₂₋ₙClₙ, in the gas", "The ions of TaMeClₙ, in the gas", "Ions by the loss of Me from MMeCl, in the gas", "Ions by the loss of X from TaClX, in the gas", "Ions by the loss of Me from TaMeClₙ, in the gas", "Ions by the loss of Cl from MMeCl, in the gas", "Ions by the loss of Cl from TaClX, in the gas", "Ions by the loss of Cl from TaMeClₙ, in the gas"], "method": {"program": "PySCF 2.15.1, with density fitting. Our own code converges most of its orbitals, by direct minimisation, moves the atoms, and does some of its sums in a faster order.", "structures": "Relaxed in ωB97X-D3(BJ) and def2-TZVP (def2-SVP on C and H past 12 atoms), with core potentials beyond Kr, and with diffuse s and p functions for an anion. Differences of its forces gave the harmonic vibrations. Hirshfeld's charges and spins rest on spherical, spin-restricted Hartree–Fock atoms in their ground configurations, with fractional fillings.", "search": "A neutral's shapes, conformers and spins were searched with the learned potential OrbMol-v2, and then with DFT. Each ion was relaxed in its likely spins, first in def2-SVP, from the neutral's structure, from forms that the potential proposed and, with up to 8 atoms, from stretched and bent ones. It's the lowest form that any start reached, even if its bonds changed. Other isomers weren't searched for, and may lie lower.", "energies": "Differences of single points on those structures, with all electrons and scalar relativity (X2C), in x2c-TZVPPall with diffuse s, p and d functions (on H, x2c-TZVPall with a diffuse s). Each electronic state is the lowest found in ωB97X-D3(BJ), and the other methods start from it. Open shells are unrestricted, and so is a singlet where that was found to lower it. The main method is ωB97M-V, whose VV10 term is added after convergence, and B2GP-PLYP is a double hybrid. Each species has the spin that is lowest in ωB97M-V, unless all three other functionals put another lower. PBE0, and r²SCAN more so, tend to spread a hole or an extra electron too widely, which makes such ions too stable. An anion counts only if it holds its electron, in ωB97M-V and at its own structure, since the energy of one that doesn't depends on the basis.", "CCSD(T)": "On BHandHLYP's determinant of the same state, in x2c-QZVPPall with diffuse s to f functions (on H, x2c-TZVPPall with diffuse s and p). The empty orbitals are cut to the natural ones with fillings over about 10⁻⁴, and MP2 adds the rest. The valence is correlated, with the outer core of groups 1 to 12 and the filled d shell of groups 13 and 14. It isn't extrapolated to a complete basis.", "shared_terms": "Every method's value includes the same spin–orbit shift, from two-component X2C with Boettger's screening, in a split-valence basis, with 30% exact and 70% non-collinear Slater exchange, whose spin part is scaled where a transition metal's spin would otherwise change. In tests that scaling itself lowered a state by up to 0.14 eV (2% of an ionisation energy), and which states had it isn't recorded. The shift can also miss much of a degenerate level's lowering, which matters most in small radicals of heavy metals. Adiabatic values and thresholds are for 0 K, with the same unscaled zero-point energies. Vertical ones have none. An affinity is positive where the anion lies below the neutral.", "neutrals_whose_search_was_refined_in_PBE0-D3(BJ)_in_dft": ["TaCl", "CH3", "TaMe"]}, "checks_against_measurements": ["On 24 measured vertical ionisation energies of transition metals' compounds (d⁰ and d¹⁰ halides and oxides, metallocenes and two carbonyls), ωB97M-V is off by a mean of 0.22 eV (2.3%), which passes the limit of 5% that was set beforehand, as do its trends. It had no case like this one, so this counts as unchecked.", "On 23 measured adiabatic ionisation energies of transition metals' compounds (small oxides, carbonyls, Cp compounds and three monofluorides), ωB97M-V is off by a mean of 0.22 eV (2.9%), which passes the limit of 5% that was set beforehand, as do its trends. It had no case like this one, so this counts as unchecked.", "On 36 measured adiabatic electron affinities of transition metals' compounds (mostly oxides and carbonyls, with only two halides), ωB97M-V is off by a mean of 0.20 eV (9.8%), which passes the limit of 12% that was set beforehand, as do its trends. It had no case like this one, so this counts as unchecked.", "On 14 measured vertical detachment energies (two thirds of them of metal halides' closed-shell anions), ωB97M-V is off by a mean of 0.13 eV (2.7%), but that is too few to judge. It gave no value for 1 more. Its mean signed error is -2.0%, and its largest is 0.22 eV. Its differences between related molecules are 17% off, and 5 of the 5 that are clearly not zero have the right sign. The other methods' mean errors are PBE0-D3(BJ) 11.1% on 14, r²SCAN-D4 15.0% on 14, B2GP-PLYP-D3(BJ) 5.4% on 14, CCSD(T) 1.2% on 14.", "On 16 measured thresholds of dissociative ionisation (of halomethanes, three hydrides and three carbonyls), ωB97M-V is off by a mean of 0.25 eV (2.1%), which passes the limit of 3% that was set beforehand, as do its trends. It had no case like this one, so this counts as unchecked.", "Vertical affinities and the other thresholds have no check of their own."], "check_of_the_search": "120 of these molecules, of up to 25 atoms, were drawn at random and calculated again from other starts, with twice the search. Of 63 main-group ones, 59 kept their ionisation energies and adiabatic affinity within 0.05 eV (about 0.5% of an ionisation energy), and in 1 a value changed by over 0.2 eV or only one search found the ion. Of 57 with a transition metal, 54 kept their ionisation energies and adiabatic affinity within 0.05 eV (about 0.5% of an ionisation energy), and in none a value changed by over 0.2 eV or only one search found the ion.", "check_in_a_second_code": "Psi4 1.11 repeated ωB97M-V's single points for 56 small molecules drawn at random, from its own first guess and with no search for the electronic state. Of 99 adiabatic ionisation energies and affinities, 88 agree within 0.02 eV (about 0.2% of an ionisation energy, or 1% of an affinity), and 9 differ by over 0.1 eV. In 8 of those Psi4's total energies are the higher, as they would be if it stopped in a higher state. The median difference is 0.3 meV. ", "doubts": ["Some of these results are doubtful; see the notes after them."], "ionisation": {"vertical_ionisation_energy": {"eV": {"ωB97M-V": 7.34, "PBE0-D3(BJ)": 7.39, "r²SCAN-D4": 7.33, "B2GP-PLYP-D3(BJ)": 7.29, "CCSD(T)": 7.39}, "agreement": "They agree on its sign, and span 0.10 eV (1% of ωB97M-V's).", "of_which_eV": {"spin–orbit": -0.11}}, "adiabatic_ionisation_energy": {"eV": {"ωB97M-V": 6.97, "PBE0-D3(BJ)": 6.98, "r²SCAN-D4": 6.92, "B2GP-PLYP-D3(BJ)": 6.93, "CCSD(T)": 7.06}, "agreement": "They agree on its sign, and span 0.14 eV (2% of ωB97M-V's).", "of_which_eV": {"zero-point": 0.02, "spin–orbit": -0.05}}, "the_ion's_relaxation_from_the_neutral's_structure_in_ωB97M-V_eV": -0.44, "the_orbital_that_is_emptied_in_ωB97M-V": {"percent_on": {"Ta 5d": 88, "Ta 6s": 4, "beyond the free atoms' filled and partly filled shells": 5}, "rms_radius_Å": 1.4, "without_that_electron_it_is_a": "triplet"}}, "attachment": {"vertical_electron_affinity": {"eV": {"ωB97M-V": 1.16, "PBE0-D3(BJ)": 0.92, "r²SCAN-D4": 0.84, "B2GP-PLYP-D3(BJ)": 1.07, "CCSD(T)": 1.19}, "agreement": "They agree on its sign, and span 0.35 eV (30% of ωB97M-V's).", "of_which_eV": {"spin–orbit": 0.05}}, "adiabatic_electron_affinity": {"eV": {"ωB97M-V": 1.32, "PBE0-D3(BJ)": 0.99, "r²SCAN-D4": 0.89, "B2GP-PLYP-D3(BJ)": 1.23, "CCSD(T)": 1.32}, "agreement": "They agree on its sign, and span 0.43 eV (33% of ωB97M-V's).", "of_which_eV": {"zero-point": 0.04, "spin–orbit": 0.05}}, "anion's_vertical_detachment_energy": {"eV": {"ωB97M-V": 1.49, "PBE0-D3(BJ)": 1.18, "r²SCAN-D4": 1.09, "B2GP-PLYP-D3(BJ)": 1.37, "CCSD(T)": 1.44}, "agreement": "They agree on its sign, and span 0.40 eV (27% of ωB97M-V's).", "of_which_eV": {"spin–orbit": 0.06}}, "the_ion's_relaxation_from_the_neutral's_structure_in_ωB97M-V_eV": -0.13, "the_extra_electron's_orbital_in_the_relaxed_anion_in_ωB97M-V": {"percent_on": {"Ta 6s": 58, "Ta 5d": 36, "beyond the free atoms' filled and partly filled shells": 4}, "rms_radius_Å": 2.2, "without_that_electron_it_is_a": "quartet"}}, "breaking": {"a_threshold_is": "The least energy that an electron has to bring, for two parts at rest in their lowest forms. An ion can appear later than that, since no barrier or rate of breaking is calculated, and attachment happens only at the molecule's resonances, which aren't calculated either. A negative threshold means that the step gives out energy. To break a bond into neutrals or an ion pair, an electron usually has to excite the molecule first, which can take several eV more than the energy given. Only the breaks that are listed were calculated, and another, such as one within a ligand or the loss of H2 or HX, may need less.", "breaks": [{"parts": [{"species": "TaCl", "name": "tantalum monochloride", "spins": {"TaCl": "triplet", "TaCl⁺": "quartet", "TaCl⁻": "quartet"}, "in_ωB97M-V_eV": {"adiabatic ionisation energy": 7.61, "adiabatic electron affinity": 1.12}}, {"species": "CH3", "name": "methyl radical", "spins": {"CH3": "doublet", "CH3⁺": "singlet", "CH3⁻": "singlet"}, "in_ωB97M-V_eV": {"adiabatic ionisation energy": 9.74, "adiabatic electron affinity": 0.05}}], "thresholds": [{"bond dissociation energy at 0 K": "TaMeCl → TaCl + CH3", "eV": {"ωB97M-V": 2.88, "PBE0-D3(BJ)": 3.2, "r²SCAN-D4": 3.19, "B2GP-PLYP-D3(BJ)": 3.01, "CCSD(T)": 2.88}, "agreement": "They agree on its sign, and span 0.32 eV (11% of ωB97M-V's).", "of_which_eV": {"zero-point": -0.1, "spin–orbit": -0.37}}, {"dissociative ionisation": "e⁻ + TaMeCl → TaCl⁺ + CH3 + 2 e⁻", "eV": {"ωB97M-V": 10.49, "PBE0-D3(BJ)": 10.47, "r²SCAN-D4": 10.36, "B2GP-PLYP-D3(BJ)": 10.43, "CCSD(T)": 10.43}, "agreement": "They agree on its sign, and span 0.13 eV (1% of ωB97M-V's).", "of_which_eV": {"zero-point": -0.09, "spin–orbit": -0.02}, "dissociation_energy_of_TaMeCl⁺_into_these_in_ωB97M-V_eV": 3.52}, {"dissociative ionisation": "e⁻ + TaMeCl → TaCl + CH3⁺ + 2 e⁻", "eV": {"ωB97M-V": 12.61, "PBE0-D3(BJ)": 13.19, "r²SCAN-D4": 13.34, "B2GP-PLYP-D3(BJ)": 12.78, "CCSD(T)": 12.68}, "agreement": "They agree on its sign, and span 0.73 eV (6% of ωB97M-V's).", "of_which_eV": {"zero-point": -0.06, "spin–orbit": -0.37}, "dissociation_energy_of_TaMeCl⁺_into_these_in_ωB97M-V_eV": 5.64}, {"dissociative attachment": "e⁻ + TaMeCl → TaCl⁻ + CH3", "eV": {"ωB97M-V": 1.75, "PBE0-D3(BJ)": 1.98, "r²SCAN-D4": 1.93, "B2GP-PLYP-D3(BJ)": 1.85, "CCSD(T)": 1.73}, "agreement": "They agree on its sign, and span 0.25 eV (14% of ωB97M-V's).", "of_which_eV": {"zero-point": -0.11, "spin–orbit": -0.33}, "dissociation_energy_of_TaMeCl⁻_into_these_in_ωB97M-V_eV": 3.08}, {"dissociative attachment": "e⁻ + TaMeCl → TaCl + CH3⁻", "eV": {"ωB97M-V": 2.82, "PBE0-D3(BJ)": 3.27, "r²SCAN-D4": 3.32, "B2GP-PLYP-D3(BJ)": 3.06, "CCSD(T)": 2.82}, "agreement": "They agree on its sign, and span 0.50 eV (18% of ωB97M-V's).", "of_which_eV": {"zero-point": -0.13, "spin–orbit": -0.37}, "dissociation_energy_of_TaMeCl⁻_into_these_in_ωB97M-V_eV": 4.15}, {"ion pair": "e⁻ + TaMeCl → TaCl⁺ + CH3⁻ + e⁻", "eV": {"ωB97M-V": 10.43, "PBE0-D3(BJ)": 10.54, "r²SCAN-D4": 10.49, "B2GP-PLYP-D3(BJ)": 10.48, "CCSD(T)": 10.37}, "agreement": "They agree on its sign, and span 0.17 eV (2% of ωB97M-V's).", "of_which_eV": {"zero-point": -0.12, "spin–orbit": -0.02}}]}, {"parts": [{"species": "TaMe", "name": "methyltantalum", "spins": {"TaMe": "triplet", "TaMe⁺": "quartet", "TaMe⁻": "quartet"}, "in_ωB97M-V_eV": {"adiabatic ionisation energy": 7.0, "adiabatic electron affinity": 0.49}}, {"species": "Cl", "name": "chlorine atom", "spins": {"Cl": "doublet", "Cl⁺": "triplet", "Cl⁻": "singlet"}, "in_ωB97M-V_eV": {"adiabatic ionisation energy": 12.99, "adiabatic electron affinity": 3.59}}], "thresholds": [{"bond dissociation energy at 0 K": "TaMeCl → TaMe + Cl", "eV": {"ωB97M-V": 4.69, "PBE0-D3(BJ)": 4.99, "r²SCAN-D4": 5.14, "B2GP-PLYP-D3(BJ)": 4.79, "CCSD(T)": 4.72}, "agreement": "They agree on its sign, and span 0.45 eV (10% of ωB97M-V's).", "of_which_eV": {"zero-point": -0.04, "spin–orbit": -0.28}}, {"dissociative ionisation": "e⁻ + TaMeCl → TaMe⁺ + Cl + 2 e⁻", "eV": {"ωB97M-V": 11.69, "PBE0-D3(BJ)": 11.68, "r²SCAN-D4": 11.73, "B2GP-PLYP-D3(BJ)": 11.67, "CCSD(T)": 11.71}, "agreement": "They agree on its sign, and span 0.06 eV (1% of ωB97M-V's).", "of_which_eV": {"zero-point": -0.03, "spin–orbit": -0.07}, "dissociation_energy_of_TaMeCl⁺_into_these_in_ωB97M-V_eV": 4.72}, {"dissociative ionisation": "e⁻ + TaMeCl → TaMe + Cl⁺ + 2 e⁻", "eV": {"ωB97M-V": 17.67, "PBE0-D3(BJ)": 17.97, "r²SCAN-D4": 18.17, "B2GP-PLYP-D3(BJ)": 17.68, "CCSD(T)": 17.62}, "agreement": "They agree on its sign, and span 0.55 eV (3% of ωB97M-V's).", "of_which_eV": {"zero-point": -0.04, "spin–orbit": -0.25}, "dissociation_energy_of_TaMeCl⁺_into_these_in_ωB97M-V_eV": 10.7}, {"dissociative attachment": "e⁻ + TaMeCl → TaMe⁻ + Cl", "eV": {"ωB97M-V": 4.2, "PBE0-D3(BJ)": 4.32, "r²SCAN-D4": 4.39, "B2GP-PLYP-D3(BJ)": 4.35, "CCSD(T)": 4.08}, "agreement": "They agree on its sign, and span 0.31 eV (7% of ωB97M-V's).", "of_which_eV": {"zero-point": -0.06, "spin–orbit": -0.28}, "dissociation_energy_of_TaMeCl⁻_into_these_in_ωB97M-V_eV": 5.52}, {"dissociative attachment": "e⁻ + TaMeCl → TaMe + Cl⁻", "eV": {"ωB97M-V": 1.1, "PBE0-D3(BJ)": 1.47, "r²SCAN-D4": 1.57, "B2GP-PLYP-D3(BJ)": 1.28, "CCSD(T)": 1.19}, "agreement": "They agree on its sign, and span 0.47 eV (43% of ωB97M-V's).", "of_which_eV": {"zero-point": -0.04, "spin–orbit": -0.24}, "dissociation_energy_of_TaMeCl⁻_into_these_in_ωB97M-V_eV": 2.42}, {"ion pair": "e⁻ + TaMeCl → TaMe⁺ + Cl⁻ + e⁻", "eV": {"ωB97M-V": 8.1, "PBE0-D3(BJ)": 8.16, "r²SCAN-D4": 8.15, "B2GP-PLYP-D3(BJ)": 8.16, "CCSD(T)": 8.18}, "agreement": "They agree on its sign, and span 0.08 eV (1% of ωB97M-V's).", "of_which_eV": {"zero-point": -0.03, "spin–orbit": -0.03}}]}], "notes": ["In ωB97M-V the lowest dissociative ionisation here is e⁻ + TaMeCl → TaCl⁺ + CH3 + 2 e⁻, at 10.49 eV. It's the lowest in the other methods too.", "In ωB97M-V the lowest dissociative attachment here is e⁻ + TaMeCl → TaMe + Cl⁻, at 1.10 eV. It's the lowest in the other methods too."]}, "structures": [{"species": "TaMeCl", "spin": "quartet", "⟨S²⟩_in_ωB97M-V": 3.76, "spins_relaxed": ["doublet", "quartet"], "electronic_energies_of_other_low_spins_over_this_one_eV": {"doublet": {"ωB97M-V": -0.07, "PBE0-D3(BJ)": 0.14, "r²SCAN-D4": 0.04, "B2GP-PLYP-D3(BJ)": 0.03, "note": "This is a mixture of spins (⟨S²⟩ is 1.02 in ωB97M-V), so the pure doublet's gap may differ much."}}, "starts_relaxed": {"by the learned potential": 50, "by DFT": 10}, "in_ωB97X-D3(BJ)": {"parts": [{"part": "Ta", "count": 1, "Hirshfeld_charge_e": 0.38, "Hirshfeld_spin": 2.88}, {"part": "Me", "count": 1, "distances_Å": {"Ta–C": 2.15}, "Hirshfeld_charge_e": -0.17, "Hirshfeld_spin": 0.07}, {"part": "Cl", "count": 1, "distances_Å": {"Ta–Cl": 2.307}, "Hirshfeld_charge_e": -0.21, "Hirshfeld_spin": 0.05}], "angles_degrees": {"C–Ta–Cl": [140]}, "zero_point_energy_eV": 0.936, "harmonic_wavenumbers_cm⁻¹": "72 92 368 377 399 562 1196 1418 1422 2992 3054 3143", "atoms_Å": "Ta 0.000 0.000 0.000; C -0.410 0.667 -2.002; H -1.455 1.014 -2.038; H -0.258 -0.043 -2.818; H 0.224 1.549 -2.192; Cl 0.681 -1.898 1.122"}}, {"species": "TaMeCl⁺", "spin": "triplet", "⟨S²⟩_in_ωB97M-V": 2.0, "spins_relaxed": ["singlet", "triplet", "quintet"], "electronic_energies_of_other_low_spins_over_this_one_eV": {"singlet": {"ωB97M-V": 0.12, "PBE0-D3(BJ)": 0.19, "r²SCAN-D4": 0.15, "B2GP-PLYP-D3(BJ)": 0.15, "note": "This is a mixture of spins (⟨S²⟩ is 0.88 in ωB97M-V), so the pure singlet's gap may differ much. It's probably about twice as large."}}, "starts_relaxed": {"by the learned potential": 60, "by DFT": 14}, "in_ωB97X-D3(BJ)": {"parts": [{"part": "Ta", "count": 1, "Hirshfeld_charge_e": 0.92, "Hirshfeld_spin": 1.92}, {"part": "Me", "count": 1, "distances_Å": {"Ta–C": 2.059}, "Hirshfeld_charge_e": 0.05, "Hirshfeld_spin": 0.04}, {"part": "Cl", "count": 1, "distances_Å": {"Ta–Cl": 2.2}, "Hirshfeld_charge_e": 0.02, "Hirshfeld_spin": 0.04}], "angles_degrees": {"C–Ta–Cl": [115]}, "zero_point_energy_eV": 0.954, "harmonic_wavenumbers_cm⁻¹": "128 176 395 434 470 627 1231 1371 1391 2970 3038 3156", "atoms_Å": "Ta 0.000 0.000 0.000; C -0.319 0.255 -2.018; H -1.362 0.608 -2.118; H -0.170 -0.604 -2.675; H 0.358 1.070 -2.333; Cl 0.615 -2.031 0.579"}}, {"species": "TaMeCl⁻", "spin": "triplet", "⟨S²⟩_in_ωB97M-V": 2.02, "spins_relaxed": ["singlet", "triplet", "quintet"], "electronic_energies_of_other_low_spins_over_this_one_eV": {"singlet": {"ωB97M-V": 0.32, "PBE0-D3(BJ)": 0.22, "r²SCAN-D4": -0.05, "B2GP-PLYP-D3(BJ)": 0.22, "note": "This is a mixture of spins (⟨S²⟩ is 1.01 in ωB97M-V), so the pure singlet's gap may differ much. It's probably about twice as large."}}, "starts_relaxed": {"by the learned potential": 60, "by DFT": 19}, "in_ωB97X-D3(BJ)": {"parts": [{"part": "Ta", "count": 1, "Hirshfeld_charge_e": -0.23, "Hirshfeld_spin": 1.95}, {"part": "Me", "count": 1, "distances_Å": {"Ta–C": 2.2}, "Hirshfeld_charge_e": -0.39, "Hirshfeld_spin": 0.03}, {"part": "Cl", "count": 1, "distances_Å": {"Ta–Cl": 2.398}, "Hirshfeld_charge_e": -0.38, "Hirshfeld_spin": 0.02}], "angles_degrees": {"C–Ta–Cl": [178]}, "zero_point_energy_eV": 0.896, "harmonic_wavenumbers_cm⁻¹": "8 18 296 300 302 475 1111 1419 1419 2980 3056 3064", "atoms_Å": "Ta 0.000 0.000 0.000; C -0.572 1.120 -1.805; H -1.490 1.700 -1.628; H -0.746 0.446 -2.657; H 0.233 1.821 -2.077; Cl 0.544 -1.267 1.963"}}], "notes_on_the_results": {"doubts": ["The spin–orbit shift, which is only rough for a transition metal's ions, is 0.37 eV for e⁻ + TaMeCl → TaCl + CH3⁺ + 2 e⁻ (and over 0.3 eV for 3 more thresholds).", "The methods disagree on the spin of TaMeCl: the doublet is lower in ωB97M-V, by up to 0.07 eV. The relaxed TaMeCl is taken as the quartet in every method.", "The methods disagree on the spin of TaMeCl⁻: the singlet is lower in r²SCAN-D4, by up to 0.05 eV. The relaxed TaMeCl⁻ is taken as the triplet in every method.", "The methods disagree on the spin of TaCl: the quintet is lower in PBE0-D3(BJ) and r²SCAN-D4, by up to 0.22 eV. The relaxed TaCl is taken as the triplet in every method.", "In the reference determinant of B2GP-PLYP-D3(BJ), TaCl is a mixture of spins (⟨S²⟩ is 2.36, against 2.00 for a pure triplet), which makes B2GP-PLYP-D3(BJ) less sure."]}, "run_times": ["search over shapes, conformers and spins, with the learned potential OrbMol-v2 (6 atoms): 30 s on 4 vCPUs (AMD EPYC).", "ωB97X-D3(BJ) relaxations of a neutral species, with its vibrations, and its single points in four functionals and with spin–orbit coupling, and its ions at that structure, its Hartree–Fock orbitals and its dipole in small fields, in PySCF, 5 runs (1 to 6 atoms): 20 to 1,159 s each on 4 vCPUs (AMD EPYC).", "CCSD(T) in a quadruple-zeta basis, in PySCF, 6 runs (6 atoms): 259 to 520 s each on 8 vCPUs (AMD EPYC, Intel Xeon).", "search over the ions' shapes, conformers and spins, with the learned potential OrbMol-v2, 3 runs (4 to 6 atoms): 16 to 58 s each on 4 vCPUs (AMD EPYC).", "ωB97X-D3(BJ) relaxations of a cation, with its vibrations, and its single points in four functionals and with spin–orbit coupling, in PySCF, 5 runs (1 to 6 atoms): 14 to 674 s each on 4 vCPUs (AMD EPYC).", "ωB97X-D3(BJ) relaxations of an anion, with its vibrations, and its single points in four functionals and with spin–orbit coupling, in PySCF, 5 runs (1 to 6 atoms): 13 to 1,032 s each on 4 vCPUs (AMD EPYC).", "CCSD(T) in a quadruple-zeta basis, in PySCF, 12 runs (1 to 5 atoms): 6 to 420 s each on 4 vCPUs (AMD EPYC)."]}